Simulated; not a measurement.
{"pair": "Kr–Pt", "atomic_numbers": [36, 78], "series": ["Short-range repulsion between Kr and another atom", "Short-range repulsion between Pt and another atom"], "about": "The energy of two neutral atoms as they're pushed together, over that of the separate atoms in the same method. It sets how an ion scatters and slows in plasma etching, sputtering and implantation. Each value is that of the lowest electronic state found with the nuclei at rest. A real collision can be too fast to stay in that state, and can eject electrons, and in a solid the neighbours change the last few eV.", "method": "All-electron calculations in PySCF, spin-unrestricted, with scalar relativity (spin-free X2C), Gaussian nuclei, density fitting and no spin–orbit coupling. The basis is Dyall's uncontracted all-electron triple-zeta one, to which we added even-tempered diffuse functions, and d and f functions in its gaps. It has no counterpoise correction. Of the functionals, r²SCAN is the main one, and only ωB97M-V has a term for dispersion.", "search": "At each distance r²SCAN searched the spins and the numbers of filled σ, π, δ and φ orbitals, in the like double-zeta basis, with real orbitals and the symmetry C2v. It moved one electron at a time, tried the neighbouring distances' configurations and orbitals, and tried opposite spins on the two atoms. The other methods ranked up to twelve of its configurations within 2 eV of its lowest, in that basis. Its own lowest few and each of theirs were then run in the triple-zeta basis, where each method gives its lowest. They all start from r²SCAN's orbitals, so they can miss a state that it puts higher or lacks, as where Hartree–Fock would part the two spins further, or slide into another of the same symmetry. No solution's stability was tested, so one may be a saddle point, and too high. For each free atom, up to eight within 2 eV were run in every method. A d-block atom was also run from every high-spin filling of its s and d orbitals, and of their hybrids. Under about 100 eV, Hartree–Fock then made a like search of its own for the pair, and gives the lower of its two results. MP2 and CCSD(T) weren't run on that search's states.", "correlated_methods": "CCSD(T) is unrestricted MP2 in the triple-zeta basis, plus the difference between CCSD(T) and MP2 in the double-zeta one, without its highest empty orbitals. For the pair it's the lowest over the configurations that are lowest in r²SCAN, ωB97M-V or MP2. A run with an amplitude over 0.6 has broken down, and isn't counted, for the pair or for an atom. CCSD(T) also needs the same Hartree–Fock determinant in both bases. So under 100 eV it isn't given where a jump in the difference between their MP2 correlation energies suggests otherwise, as at about 0.2% of points. MP2 and CCSD(T) correlate the outer 18 of the 114 electrons, and are given only at distances where a gap still lies between those and the rest. In MP2 tests of four heavy pairs that freeze shallow shells, that raised the repulsion by up to 4% at 20 to 110 eV, and by up to 16% at a few eV.", "formulas": "ZBL, Kr–C and Molière aren't calculations of this pair. They're the general screened Coulomb formulas that simulators of sputtering and implantation use, with the last two on Firsov's screening length, as in SDTrimSP's manual (Mutzke et al., report IPP 2019-02).", "numerical_checks": "A sample of 89 pairs was searched again, about twice as widely. Atoms with open d shells are the hardest to search, and there is one such atom in 39 of those pairs, and two in 14. Of the sample's 1845 distances, the second search was over 0.05 eV lower at 5 (at worst by 0.08 eV, for Mg–La at 2.2 Å, or 4% of its energy of 2.11 eV), and the first at 4 (at worst by 0.12 eV, for Br–Zr at 2 Å, or 7.1% of its energy of -1.67 eV). At 24 test geometries of 12 pairs, a much finer grid, exact integrals on the same density, and dropping fewer nearly dependent functions each moved r²SCAN's repulsion by at most 0.004 eV, and at most 0.7%.", "lab_check": "This sort of pair hasn't been checked against measurements, which we have only for pairs of noble gases. Pairs of noble gases missed our check against 26 curves of 14 pairs, which were fitted to the scattering of fast beams between 1954 and 1974, and mostly come from one review (Leonas, Sov. Phys. Usp. 15, 266 (1973)). At the middles of those curves, from 0.4 to 78 eV, r²SCAN's closest approach is off by a mean 5.4% (the mark was 5%, the signed mean is +3.7% and the worst 13%), CCSD(T)'s by 5.4% and the ZBL formula's by 9.7%. In its changes between pairs, of a mean 0.61 Å, r²SCAN is off by 21% (the mark was a third), with the right sign in 219 of the 222 over 0.1 Å.", "doubts": ["All the methods lack spin–orbit coupling, which is strong in Pt. In rough tests of six pairs with W, Pt, Pb or Bi (smeared r²SCAN without spin, in the double-zeta basis), it raised the repulsion by 8 to 48% at 2 to 5 eV, and moved it by up to 5% near 35 eV, and by at most 0.6% over 200 eV. So the last few eV are probably too low, and the free atom's spin needn't be the real one's."], "free_atoms_in_r²SCAN": {"Kr": {"spin": 0, "highest_filled_level_eV": -9.65}, "Pt": {"spin": 2, "highest_filled_level_eV": -5.54}}, "energies_eV": [{"distance_Å": 0.35, "r²SCAN": 9567.5, "LDA": 9545.8, "PBE0": 9562.1, "ωB97M-V": 9567.4, "Hartree–Fock": 9575.7, "ZBL": 10450.0, "Kr–C": 9401.7, "Molière": 10735.2}, {"distance_Å": 0.4, "r²SCAN": 6591.0, "LDA": 6572.7, "PBE0": 6586.8, "ωB97M-V": 6591.1, "Hartree–Fock": 6599.3, "ZBL": 7189.1, "Kr–C": 6406.6, "Molière": 7652.5}, {"distance_Å": 0.45, "r²SCAN": 4646.5, "LDA": 4630.4, "PBE0": 4643.1, "ωB97M-V": 4646.4, "Hartree–Fock": 4654.7, "ZBL": 5086.0, "Kr–C": 4484.3, "Molière": 5569.8}, {"distance_Å": 0.5, "r²SCAN": 3302.3, "LDA": 3289.2, "PBE0": 3299.6, "ωB97M-V": 3302.2, "Hartree–Fock": 3308.0, "MP2": 3303.0, "CCSD(T)": 3304.3, "ZBL": 3680.6, "Kr–C": 3209.2, "Molière": 4116.5}, {"distance_Å": 0.6, "r²SCAN": 1749.6, "LDA": 1740.6, "PBE0": 1748.1, "ωB97M-V": 1749.7, "Hartree–Fock": 1752.9, "MP2": 1748.4, "CCSD(T)": 1749.5, "ZBL": 2031.6, "Kr–C": 1732.6, "Molière": 2323.0}, {"distance_Å": 0.7, "r²SCAN": 1005.4, "LDA": 998.3, "PBE0": 1004.6, "ωB97M-V": 1005.9, "Hartree–Fock": 1009.5, "MP2": 1004.9, "CCSD(T)": 1006.0, "ZBL": 1182.1, "Kr–C": 986.5, "Molière": 1351.4}, {"distance_Å": 0.8, "r²SCAN": 606.8, "LDA": 600.9, "PBE0": 606.5, "ωB97M-V": 607.6, "Hartree–Fock": 612.2, "MP2": 607.0, "CCSD(T)": 608.3, "ZBL": 715.4, "Kr–C": 583.5, "Molière": 803.1}, {"distance_Å": 0.9, "r²SCAN": 372.1, "LDA": 367.3, "PBE0": 372.0, "ωB97M-V": 372.9, "Hartree–Fock": 377.2, "MP2": 372.4, "CCSD(T)": 373.6, "ZBL": 446.7, "Kr–C": 354.7, "Molière": 485.0}, {"distance_Å": 1.0, "r²SCAN": 229.8, "LDA": 225.9, "PBE0": 229.8, "ωB97M-V": 230.6, "Hartree–Fock": 234.2, "MP2": 229.7, "CCSD(T)": 230.9, "ZBL": 286.3, "Kr–C": 220.1, "Molière": 296.5}, {"distance_Å": 1.1, "r²SCAN": 143.5, "LDA": 140.3, "PBE0": 143.6, "ωB97M-V": 144.2, "Hartree–Fock": 147.5, "MP2": 143.0, "CCSD(T)": 144.3, "ZBL": 187.8, "Kr–C": 138.6, "Molière": 183.1}, {"distance_Å": 1.2, "r²SCAN": 90.57, "LDA": 87.86, "PBE0": 90.68, "ωB97M-V": 91.28, "Hartree–Fock": 94.34, "MP2": 89.94, "CCSD(T)": 91.14, "ZBL": 125.7, "Kr–C": 88.3, "Molière": 114.1}, {"distance_Å": 1.3, "r²SCAN": 57.48, "LDA": 55.1, "PBE0": 57.59, "ωB97M-V": 58.14, "Hartree–Fock": 61.05, "MP2": 56.79, "CCSD(T)": 57.93, "ZBL": 85.76, "Kr–C": 56.77, "Molière": 71.53}, {"distance_Å": 1.4, "r²SCAN": 36.38, "LDA": 34.27, "PBE0": 36.5, "ωB97M-V": 36.99, "Hartree–Fock": 39.77, "MP2": 35.69, "CCSD(T)": 36.76, "ZBL": 59.5, "Kr–C": 36.76, "Molière": 45.13}, {"distance_Å": 1.5, "r²SCAN": 22.76, "LDA": 20.87, "PBE0": 22.89, "ωB97M-V": 23.32, "Hartree–Fock": 25.95, "MP2": 22.12, "CCSD(T)": 23.09, "ZBL": 41.92, "Kr–C": 23.95, "Molière": 28.61}, {"distance_Å": 1.6, "r²SCAN": 13.94, "LDA": 12.26, "PBE0": 14.08, "ωB97M-V": 14.45, "Hartree–Fock": 16.92, "MP2": 13.35, "CCSD(T)": 14.23, "ZBL": 29.95, "Kr–C": 15.68, "Molière": 18.23}, {"distance_Å": 1.8, "r²SCAN": 4.718, "LDA": 3.341, "PBE0": 4.835, "ωB97M-V": 5.06, "Hartree–Fock": 7.22, "MP2": 4.196, "CCSD(T)": 4.871, "ZBL": 15.84, "Kr–C": 6.801, "Molière": 7.478}, {"distance_Å": 2.0, "r²SCAN": 1.229, "LDA": 0.068, "PBE0": 1.31, "ωB97M-V": 1.387, "Hartree–Fock": 3.293, "MP2": 0.738, "CCSD(T)": 1.243, "ZBL": 8.711, "Kr–C": 2.989, "Molière": 3.106}, {"distance_Å": 2.2, "r²SCAN": 0.155, "LDA": -0.847, "PBE0": 0.19, "ωB97M-V": 0.139, "Hartree–Fock": 1.816, "MP2": -0.321, "CCSD(T)": 0.04, "ZBL": 4.934, "Kr–C": 1.327, "Molière": 1.304}, {"distance_Å": 2.4, "r²SCAN": 0.009, "LDA": -0.867, "PBE0": -0.007, "ωB97M-V": -0.157, "Hartree–Fock": 1.08, "MP2": -0.459, "CCSD(T)": -0.214, "ZBL": 2.857, "Kr–C": 0.594, "Molière": 0.552}, {"distance_Å": 2.6, "r²SCAN": 0.033, "LDA": -0.617, "PBE0": 0.09, "ωB97M-V": -0.133, "Hartree–Fock": 0.61, "MP2": -0.315, "CCSD(T)": -0.148, "ZBL": 1.682, "Kr–C": 0.268, "Molière": 0.235}], "closest_approach": {"about": "The turning point of a head-on collision with that energy in the centre-of-mass frame, by interpolating each method's energies.", "values": [{"energy_eV": 1, "distance_Å": {"r²SCAN": 2.024, "LDA": 1.914, "PBE0": 2.033, "ωB97M-V": 2.04, "Hartree–Fock": 2.428, "MP2": 1.973, "CCSD(T)": 2.025, "ZBL": 2.801, "Kr–C": 2.27, "Molière": 2.261}, "formulas'_errors_in_%_of_r²SCAN's_distance": {"ZBL": 38.4, "Kr–C": 12.2, "Molière": 11.7}, "of_the_methods_but_Hartree–Fock": {"spread_in_%_of_r²SCAN's_distance": 6.2, "against_ZBL": "all stop the atoms closer together"}}, {"energy_eV": 3, "distance_Å": {"r²SCAN": 1.874, "LDA": 1.813, "PBE0": 1.879, "ωB97M-V": 1.887, "Hartree–Fock": 2.028, "MP2": 1.848, "CCSD(T)": 1.878, "ZBL": 2.382, "Kr–C": 1.999, "Molière": 2.008}, "formulas'_errors_in_%_of_r²SCAN's_distance": {"ZBL": 27.1, "Kr–C": 6.7, "Molière": 7.2}, "of_the_methods_but_Hartree–Fock": {"spread_in_%_of_r²SCAN's_distance": 3.9, "against_ZBL": "all stop the atoms closer together"}}, {"energy_eV": 10, "distance_Å": {"r²SCAN": 1.664, "LDA": 1.635, "PBE0": 1.667, "ωB97M-V": 1.673, "Hartree–Fock": 1.722, "MP2": 1.654, "CCSD(T)": 1.669, "ZBL": 1.953, "Kr–C": 1.707, "Molière": 1.734}, "formulas'_errors_in_%_of_r²SCAN's_distance": {"ZBL": 17.3, "Kr–C": 2.6, "Molière": 4.2}, "of_the_methods_but_Hartree–Fock": {"spread_in_%_of_r²SCAN's_distance": 2.3, "against_ZBL": "all stop the atoms closer together"}}, {"energy_eV": 30, "distance_Å": {"r²SCAN": 1.441, "LDA": 1.427, "PBE0": 1.442, "ωB97M-V": 1.446, "Hartree–Fock": 1.466, "MP2": 1.437, "CCSD(T)": 1.444, "ZBL": 1.599, "Kr–C": 1.447, "Molière": 1.49}, "formulas'_errors_in_%_of_r²SCAN's_distance": {"ZBL": 11.0, "Kr–C": 0.4, "Molière": 3.3}, "of_the_methods_but_Hartree–Fock": {"spread_in_%_of_r²SCAN's_distance": 1.3, "against_ZBL": "all stop the atoms closer together"}}, {"energy_eV": 100, "distance_Å": {"r²SCAN": 1.178, "LDA": 1.172, "PBE0": 1.179, "ωB97M-V": 1.18, "Hartree–Fock": 1.187, "MP2": 1.177, "CCSD(T)": 1.18, "ZBL": 1.259, "Kr–C": 1.172, "Molière": 1.228}, "formulas'_errors_in_%_of_r²SCAN's_distance": {"ZBL": 6.9, "Kr–C": -0.5, "Molière": 4.2}, "of_the_methods_but_Hartree–Fock": {"spread_in_%_of_r²SCAN's_distance": 0.6, "against_ZBL": "all stop the atoms closer together"}}, {"energy_eV": 300, "distance_Å": {"r²SCAN": 0.944, "LDA": 0.941, "PBE0": 0.944, "ωB97M-V": 0.945, "Hartree–Fock": 0.948, "MP2": 0.945, "CCSD(T)": 0.945, "ZBL": 0.989, "Kr–C": 0.935, "Molière": 0.998}, "formulas'_errors_in_%_of_r²SCAN's_distance": {"ZBL": 4.7, "Kr–C": -1.0, "Molière": 5.6}, "of_the_methods_but_Hartree–Fock": {"spread_in_%_of_r²SCAN's_distance": 0.4, "against_ZBL": "all stop the atoms closer together"}}, {"energy_eV": 1000, "distance_Å": {"r²SCAN": 0.701, "LDA": 0.7, "PBE0": 0.701, "ωB97M-V": 0.701, "Hartree–Fock": 0.702, "MP2": 0.701, "CCSD(T)": 0.701, "ZBL": 0.733, "Kr–C": 0.697, "Molière": 0.757}, "formulas'_errors_in_%_of_r²SCAN's_distance": {"ZBL": 4.5, "Kr–C": -0.5, "Molière": 8.0}, "of_the_methods_but_Hartree–Fock": {"spread_in_%_of_r²SCAN's_distance": 0.2, "against_ZBL": "all stop the atoms closer together"}}, {"energy_eV": 3000, "distance_Å": {"r²SCAN": 0.514, "LDA": 0.514, "PBE0": 0.514, "ωB97M-V": 0.514, "Hartree–Fock": 0.515, "MP2": 0.514, "CCSD(T)": 0.514, "ZBL": 0.533, "Kr–C": 0.51, "Molière": 0.555}, "formulas'_errors_in_%_of_r²SCAN's_distance": {"ZBL": 3.7, "Kr–C": -0.8, "Molière": 7.8}, "of_the_methods_but_Hartree–Fock": {"spread_in_%_of_r²SCAN's_distance": 0.1, "against_ZBL": "all stop the atoms closer together"}}]}, "momentum_transfer_cross_section": {"about": "The classical scattering integral of 1 − cos θ over the impact area, at that energy in the centre-of-mass frame, by our own quadrature. A calculated curve counts only where it's positive, so the pair's attraction is left out. The nuclear stopping is the energy that the moving atom loses to one at rest, integrated over the impact area, and so is that area times half its loss in a head-on collision. It's for the elements' mean masses, and leaves out electronic stopping.", "values": [{"energy_eV": 100, "area_Å²": {"r²SCAN": 4.96, "LDA": 4.91, "PBE0": 4.96, "ωB97M-V": 4.98, "MP2": 4.95, "CCSD(T)": 4.97, "ZBL": 5.74, "Kr–C": 4.9, "Molière": 5.31}, "formulas'_errors_in_%_of_r²SCAN's_area": {"ZBL": 15.7, "Kr–C": -1.2, "Molière": 7.1}, "nuclear_stopping": {"Kr on Pt": {"energy_in_the_laboratory_eV": 143, "eV_Å²": {"r²SCAN": 298.0, "ZBL": 345.0}}, "Pt on Kr": {"energy_in_the_laboratory_eV": 333, "eV_Å²": {"r²SCAN": 694.0, "ZBL": 803.0}}}}, {"energy_eV": 300, "area_Å²": {"r²SCAN": 3.26, "LDA": 3.24, "PBE0": 3.26, "ωB97M-V": 3.27, "MP2": 3.26, "CCSD(T)": 3.27, "ZBL": 3.61, "Kr–C": 3.2, "Molière": 3.59}, "formulas'_errors_in_%_of_r²SCAN's_area": {"ZBL": 10.5, "Kr–C": -2.0, "Molière": 10.0}, "nuclear_stopping": {"Kr on Pt": {"energy_in_the_laboratory_eV": 429, "eV_Å²": {"r²SCAN": 588.0, "ZBL": 650.0}}, "Pt on Kr": {"energy_in_the_laboratory_eV": 998, "eV_Å²": {"r²SCAN": 1370.0, "ZBL": 1510.0}}}}, {"energy_eV": 1000, "area_Å²": {"r²SCAN": 1.88, "LDA": 1.87, "PBE0": 1.88, "ωB97M-V": 1.88, "MP2": 1.88, "CCSD(T)": 1.88, "ZBL": 2.04, "Kr–C": 1.85, "Molière": 2.15}, "formulas'_errors_in_%_of_r²SCAN's_area": {"ZBL": 8.4, "Kr–C": -1.9, "Molière": 14.5}, "nuclear_stopping": {"Kr on Pt": {"energy_in_the_laboratory_eV": 1430, "eV_Å²": {"r²SCAN": 1130.0, "ZBL": 1230.0}}, "Pt on Kr": {"energy_in_the_laboratory_eV": 3328, "eV_Å²": {"r²SCAN": 2630.0, "ZBL": 2850.0}}}}, {"energy_eV": 3000, "area_Å²": {"r²SCAN": 1.03, "LDA": 1.03, "PBE0": 1.03, "ωB97M-V": 1.03, "MP2": 1.03, "CCSD(T)": 1.03, "ZBL": 1.12, "Kr–C": 1.02, "Molière": 1.22}, "formulas'_errors_in_%_of_r²SCAN's_area": {"ZBL": 8.4, "Kr–C": -0.9, "Molière": 17.6}, "nuclear_stopping": {"Kr on Pt": {"energy_in_the_laboratory_eV": 4289, "eV_Å²": {"r²SCAN": 1870.0, "ZBL": 2020.0}}, "Pt on Kr": {"energy_in_the_laboratory_eV": 9984, "eV_Å²": {"r²SCAN": 4340.0, "ZBL": 4710.0}}}}]}, "electronic_states": {"about": "In r²SCAN. The screening is the energy as a share of the bare nuclei's repulsion. The spin is the excess of electrons with one spin over those with the other, or 2S. Where S² is well over S(S + 1), the determinant mixes several spin states, and its spin needn't be the true ground state's. Other methods' spins are given where their lowest configuration's differs. A dipole is positive if the second atom's end is. The next configuration's energy is over the lowest's, and is given only where one that was run lies within 1 eV. It has to differ in its numbers of σ, π, δ or φ electrons, or of doubly filled orbitals.", "values": [{"distance_Å": 0.35, "screening": 0.0828, "electrons": "40 σ, 47 π, 22 δ, 5 φ", "spin": 4, "S²": 6.11, "highest_filled_level_eV": -3.36, "dipole_D": -2.55, "spin_in_other_methods": {"Hartree–Fock": 2}, "next_configuration_eV": 0.24, "starts_tried": 24}, {"distance_Å": 0.4, "screening": 0.0652, "electrons": "41 σ, 48 π, 21 δ, 4 φ", "spin": 2, "S²": 2.02, "highest_filled_level_eV": -4.19, "dipole_D": -3.4, "next_configuration_eV": 0.39, "starts_tried": 20}, {"distance_Å": 0.45, "screening": 0.0517, "electrons": "42 σ, 48 π, 20 δ, 4 φ", "spin": 0, "S²": 0.0, "highest_filled_level_eV": -3.81, "dipole_D": -2.04, "starts_tried": 14}, {"distance_Å": 0.5, "screening": 0.0408, "electrons": "42 σ, 48 π, 20 δ, 4 φ", "spin": 0, "S²": 0.0, "highest_filled_level_eV": -3.73, "dipole_D": 1.79, "starts_tried": 12}, {"distance_Å": 0.6, "screening": 0.026, "electrons": "42 σ, 48 π, 20 δ, 4 φ", "spin": 0, "S²": 0.0, "highest_filled_level_eV": -3.22, "dipole_D": 4.0, "next_configuration_eV": 0.74, "starts_tried": 12}, {"distance_Å": 0.7, "screening": 0.0174, "electrons": "42 σ, 48 π, 20 δ, 4 φ", "spin": 0, "S²": 0.08, "highest_filled_level_eV": -3.26, "dipole_D": 2.38, "spin_in_other_methods": {"Hartree–Fock": 2}, "next_configuration_eV": 0.88, "starts_tried": 8}, {"distance_Å": 0.8, "screening": 0.012, "electrons": "42 σ, 48 π, 20 δ, 4 φ", "spin": 0, "S²": 0.0, "highest_filled_level_eV": -3.73, "dipole_D": 0.03, "starts_tried": 6}, {"distance_Å": 0.9, "screening": 0.00828, "electrons": "42 σ, 48 π, 20 δ, 4 φ", "spin": 0, "S²": 0.0, "highest_filled_level_eV": -5.25, "dipole_D": -0.88, "starts_tried": 5}, {"distance_Å": 1.0, "screening": 0.00568, "electrons": "42 σ, 48 π, 20 δ, 4 φ", "spin": 0, "S²": 0.0, "highest_filled_level_eV": -6.62, "dipole_D": -0.27, "starts_tried": 5}, {"distance_Å": 1.1, "screening": 0.0039, "electrons": "42 σ, 48 π, 20 δ, 4 φ", "spin": 0, "S²": 0.0, "highest_filled_level_eV": -6.28, "dipole_D": 0.41, "starts_tried": 5}, {"distance_Å": 1.2, "screening": 0.00269, "electrons": "42 σ, 48 π, 20 δ, 4 φ", "spin": 0, "S²": 0.0, "highest_filled_level_eV": -6.03, "dipole_D": 0.82, "starts_tried": 5}, {"distance_Å": 1.3, "screening": 0.00185, "electrons": "42 σ, 48 π, 20 δ, 4 φ", "spin": 0, "S²": 0.0, "highest_filled_level_eV": -5.87, "dipole_D": 0.97, "starts_tried": 5}, {"distance_Å": 1.4, "screening": 0.00126, "electrons": "42 σ, 48 π, 20 δ, 4 φ", "spin": 0, "S²": 0.0, "highest_filled_level_eV": -5.78, "dipole_D": 0.92, "starts_tried": 6}, {"distance_Å": 1.5, "screening": 0.000844, "electrons": "42 σ, 48 π, 20 δ, 4 φ", "spin": 0, "S²": 0.0, "highest_filled_level_eV": -5.74, "dipole_D": 0.74, "starts_tried": 7}, {"distance_Å": 1.6, "screening": 0.000552, "electrons": "42 σ, 48 π, 20 δ, 4 φ", "spin": 0, "S²": 0.0, "highest_filled_level_eV": -5.72, "dipole_D": 0.47, "starts_tried": 7}, {"distance_Å": 1.8, "screening": 0.00021, "electrons": "42 σ, 48 π, 20 δ, 4 φ", "spin": 0, "S²": 0.0, "highest_filled_level_eV": -5.68, "dipole_D": -0.14, "starts_tried": 12}, {"distance_Å": 2.0, "screening": 6.08e-05, "electrons": "42 σ, 48 π, 20 δ, 4 φ", "spin": 0, "S²": 0.0, "highest_filled_level_eV": -5.11, "dipole_D": -0.67, "starts_tried": 12}, {"distance_Å": 2.2, "screening": 8.41e-06, "electrons": "42 σ, 48 π, 20 δ, 4 φ", "spin": 0, "S²": 0.0, "highest_filled_level_eV": -4.72, "dipole_D": -1.01, "next_configuration_eV": 0.9, "starts_tried": 12}, {"distance_Å": 2.4, "screening": 5.3e-07, "electrons": "42 σ, 48 π, 20 δ, 4 φ", "spin": 0, "S²": 0.0, "highest_filled_level_eV": -4.48, "dipole_D": -1.13, "spin_in_other_methods": {"Hartree–Fock": 2}, "next_configuration_eV": 0.3, "starts_tried": 14}, {"distance_Å": 2.6, "screening": 2.14e-06, "electrons": "42 σ, 48 π, 20 δ, 4 φ", "spin": 2, "S²": 2.0, "highest_filled_level_eV": -5.11, "dipole_D": -2.03, "spin_in_other_methods": {"LDA": 0, "PBE0": 0, "ωB97M-V": 0, "MP2": 0, "CCSD(T)": 0}, "next_configuration_eV": 0.01, "starts_tried": 15}]}, "convergence_with_the_basis": [{"distance_Å": 0.5, "r²SCAN_eV": {"double_zeta": 3328.6, "triple_zeta": 3302.3, "quadruple_zeta": 3298.5}, "triple_over_quadruple_in_%": 0.1}, {"distance_Å": 0.9, "r²SCAN_eV": {"double_zeta": 375.4, "triple_zeta": 372.1, "quadruple_zeta": 370.0}, "triple_over_quadruple_in_%": 0.5}, {"distance_Å": 1.4, "r²SCAN_eV": {"double_zeta": 37.01, "triple_zeta": 36.38, "quadruple_zeta": 36.15}, "triple_over_quadruple_in_%": 0.6}, {"distance_Å": 1.8, "r²SCAN_eV": {"double_zeta": 4.769, "triple_zeta": 4.718, "quadruple_zeta": 4.66}, "triple_over_quadruple_in_%": 1.3}], "against_VASP": {"about": "How close VASP's PAW files can come. These are other runs than those above: r²SCAN without spin and with Fermi smearing of 0.3 eV, for the pair and its atoms, so that both codes treat spin and occupations alike. The values are free energies. VASP had its PBE-made files, a cubic box of 11 Å and the stated cutoff. Its error is against PySCF with all electrons, and includes those of its frozen cores, its overlapping spheres, its cutoff and its box, and that of PySCF's basis. The box's reached 3.5% in tests with Cs, at 3 eV. VASP's error is given as a percentage only where the all-electron repulsion is over 3 eV. A null is a run that didn't converge or finish, as VASP's may not where its spheres overlap far.", "values": [{"distance_Å": 1.1, "all_electrons_eV": 143.7, "VASP_eV": {"Kr and Pt at 400 eV": 126.5, "Kr and Pt_pv at 400 eV": 145.4, "Kr_GW and Pt_sv_GW at 900 eV": 126.8}, "error_in_%": {"Kr and Pt at 400 eV": -12.0, "Kr and Pt_pv at 400 eV": 1.2, "Kr_GW and Pt_sv_GW at 900 eV": -11.8}}, {"distance_Å": 1.2, "all_electrons_eV": 90.8, "VASP_eV": {"Kr and Pt at 400 eV": 87.14, "Kr and Pt_pv at 400 eV": 95.61, "Kr_GW and Pt_sv_GW at 900 eV": 83.2}, "error_in_%": {"Kr and Pt at 400 eV": -4.0, "Kr and Pt_pv at 400 eV": 5.3, "Kr_GW and Pt_sv_GW at 900 eV": -8.4}}, {"distance_Å": 1.3, "all_electrons_eV": 57.71, "VASP_eV": {"Kr and Pt at 400 eV": 58.42, "Kr and Pt_pv at 400 eV": 61.85, "Kr_GW and Pt_sv_GW at 900 eV": 54.78}, "error_in_%": {"Kr and Pt at 400 eV": 1.2, "Kr and Pt_pv at 400 eV": 7.2, "Kr_GW and Pt_sv_GW at 900 eV": -5.1}}, {"distance_Å": 1.4, "all_electrons_eV": 36.6, "VASP_eV": {"Kr and Pt at 400 eV": 38.06, "Kr and Pt_pv at 400 eV": 39.34, "Kr_GW and Pt_sv_GW at 900 eV": 35.75}, "error_in_%": {"Kr and Pt at 400 eV": 4.0, "Kr and Pt_pv at 400 eV": 7.5, "Kr_GW and Pt_sv_GW at 900 eV": -2.3}}, {"distance_Å": 1.5, "all_electrons_eV": 22.98, "VASP_eV": {"Kr and Pt at 400 eV": 24.14, "Kr and Pt_pv at 400 eV": 24.58, "Kr_GW and Pt_sv_GW at 900 eV": 22.89}, "error_in_%": {"Kr and Pt at 400 eV": 5.0, "Kr and Pt_pv at 400 eV": 7.0, "Kr_GW and Pt_sv_GW at 900 eV": -0.4}}, {"distance_Å": 1.6, "all_electrons_eV": 14.17, "VASP_eV": {"Kr and Pt at 400 eV": 14.94, "Kr and Pt_pv at 400 eV": 15.07, "Kr_GW and Pt_sv_GW at 900 eV": 14.27}, "error_in_%": {"Kr and Pt at 400 eV": 5.4, "Kr and Pt_pv at 400 eV": 6.4, "Kr_GW and Pt_sv_GW at 900 eV": 0.7}}, {"distance_Å": 1.8, "all_electrons_eV": 4.935, "VASP_eV": {"Kr and Pt at 400 eV": 5.262, "Kr and Pt_pv at 400 eV": 5.237, "Kr_GW and Pt_sv_GW at 900 eV": 5.012}, "error_in_%": {"Kr and Pt at 400 eV": 6.6, "Kr and Pt_pv at 400 eV": 6.1, "Kr_GW and Pt_sv_GW at 900 eV": 1.6}}, {"distance_Å": 2.0, "all_electrons_eV": 1.409, "VASP_eV": {"Kr and Pt at 400 eV": 1.568, "Kr and Pt_pv at 400 eV": 1.525, "Kr_GW and Pt_sv_GW at 900 eV": 1.432}}, {"distance_Å": 2.2, "all_electrons_eV": 0.235, "VASP_eV": {"Kr and Pt at 400 eV": 0.311, "Kr and Pt_pv at 400 eV": 0.289, "Kr_GW and Pt_sv_GW at 900 eV": 0.237}}, {"distance_Å": 2.4, "all_electrons_eV": -0.076, "VASP_eV": {"Kr and Pt at 400 eV": -0.038, "Kr and Pt_pv at 400 eV": -0.047, "Kr_GW and Pt_sv_GW at 900 eV": -0.077}}]}, "run_times": ["a free atom's levels in PySCF, in r²SCAN and then Hartree–Fock, to choose its frozen core, 2 runs (1 atoms): 3 to 10 s each on 16 vCPUs (AMD EPYC, Intel Xeon).", "all-electron runs of a free atom in PySCF: a search of its configurations in r²SCAN, and then LDA, PBE0, ωB97M-V, Hartree–Fock, MP2 and CCSD(T), 2 runs (1 atoms): 44 to 421 s each on 16 vCPUs (AMD EPYC, Intel Xeon).", "all-electron runs of the pair at each distance in PySCF: a search of its configurations in r²SCAN, and then LDA, PBE0, ωB97M-V, Hartree–Fock, MP2 and CCSD(T) (2 atoms): 3,946 s on 32 vCPUs (AMD EPYC).", "a search of the pair's configurations, in all-electron Hartree–Fock in PySCF (2 atoms): 2,362 s on 32 vCPUs (AMD EPYC).", "all-electron runs of a free atom in PySCF, from each high-spin filling of its s and d orbitals: r²SCAN, LDA, PBE0, ωB97M-V, Hartree–Fock, MP2 and CCSD(T) (1 atoms): 360 s on 16 vCPUs (AMD EPYC).", "all-electron r²SCAN single points without spin in PySCF, of the pair and its atoms (2 atoms): 235 s on 16 vCPUs (AMD EPYC)."]}